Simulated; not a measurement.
{"formula": "La4COS2", "space_group": "P2/m", "property": "Bader charges", "method": {"name": "r²SCAN, with Bader's analysis of the density", "program": "our DFT code", "known_error": "In our tests on over 100 crystals, our DFT code's and VASP's mean charges of an element differed by 0.01 e in the median, and by about 0.3 e at most, in perchlorates, where our DFT code's match a calculation with all the electrons."}, "notes": ["A Bader charge is not an oxidation state: in a salt it's usually smaller, and in an alloy it also counts how the atoms share the space.", "Our own script averages the atoms' charges, and gives any maximum of the density on a bond between two like atoms of a non-metal or metalloid to those atoms.", "Electrons between the atoms, as in an electride, count as an atom's unless the density has a maximum there."], "structure": {"cell": {"a": 6.759, "b": 3.946, "c": 7.046, "beta": 108.63}, "sites": [["La", "2m", 0.2556, 0, 0.7827], ["La", "2n", 0.239, 0.5, 0.2166], ["C", "1a", 0, 0, 0], ["O", "1e", 0.5, 0.5, 0], ["S", "1f", 0, 0.5, 0.5], ["S", "1g", 0.5, 0, 0.5]], "relaxed_in": "r²SCAN", "starting_structure": "a calculated one from the Alexandria database"}, "values": {"mean_charges_e": {"La": 1.62, "C": -2.09, "O": -1.48, "S": -1.46}, "mean_basin_volumes_Å3": {"La": 21.9, "C": 20.4, "O": 15.7, "S": 27.2}}, "ground_state": {"method": "r²SCAN", "program": "our DFT code", "energy_above_hull_meV_per_atom": 44, "magnetic_order": "none"}, "run_times": {"this_property": ["Our DFT code, r²SCAN single point with Bader charges (8 atoms, 490 k-points): 10 s on 16 vCPUs (AMD EPYC)."]}}